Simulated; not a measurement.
{"formula": "La3Ru8P8", "space_group": "P4/mmm", "property": "Mössbauer parameters", "of": {"nucleus": "99Ru"}, "method": {"name": "r²SCAN", "program": "dft", "known_error": "In our tests its isomer shifts missed 11 measured ones by 0.06 mm/s on average, of a range of 1.9."}, "notes": ["The parameters are for atoms at rest. Velocities are for the γ ray of 89.4 keV. The coupling is eQVzz, for the excited level's tabulated quadrupole moment Q of +231 mb (Stone, IAEA, INDC(NDS)-0833, 2021).", "The isomer shift is against Ru metal, from the density at the nucleus by a straight line that is fitted to the measured shifts of 11 sites. Four of those are complex ions, which we calculated in salts of our own choice. We haven't compared this nucleus's calculated couplings with measured ones."], "structure": {"cell": {"a": 5.679, "c": 10.854}, "sites": [["La", "1a", 0, 0, 0], ["La", "2e", 0, 0.5, 0.5], ["Ru", "8r", 0.251, 0.251, 0.2475], ["P", "2g", 0, 0, 0.3502], ["P", "2h", 0.5, 0.5, 0.3523], ["P", "4i", 0, 0.5, 0.1415]], "relaxed_in": "r²SCAN", "starting_structure": "a calculated one from the Open Quantum Materials Database"}, "values": {"sites": {"Ru": {"isomer_shift_mm_per_s": -0.39, "quadrupole_coupling_mm_per_s": 0.43, "Vzz_1e21_V_per_m2": 5.57, "asymmetry": 0.19, "Vzz_axis": "at 53° to its shortest bond (to P)"}}}, "ground_state": {"method": "r²SCAN", "program": "dft", "energy_above_hull_meV_per_atom": 34, "magnetic_order": "none"}, "notes_on_the_results": {"notes": ["By Löwdin's projections, Ru's d orbitals hold 7.49 electrons, and dxy + dx²−y² − (dxz + dyz)/2 − dz² is −0.20, with z along the axis of Vzz. These counts move charge from anions to cations, so they compare only between sites with like neighbours, and to about 0.03 electron. A positive imbalance makes Vzz more positive, but uneven p orbitals, which aren't counted, often outweigh it."]}, "run_times": {"this_property": ["r²SCAN single point with electric field gradients, 2 runs (19 atoms): 10 s (294 k-points) and 14 s (512 k-points) on 16 vCPUs (AMD EPYC).", "r²SCAN single point (19 atoms, 294 k-points): 17 s on 16 vCPUs (AMD EPYC).", "Together these used 11 vCPU-minutes."]}}